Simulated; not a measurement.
{"formula": "LaGdO2Te", "space_group": "I4mm", "property": "band gap", "method": {"name": "HSE06, without phonons or spin–orbit coupling, but for the values that name the coupling", "program": "dft", "known_error": "In our tests on 150 semiconductors to which it gave 1 to 4 eV, HSE06 missed the measured gap by 0.3 eV on average, and was up to about 1 eV too narrow in ionic ones."}, "notes": ["Whether the gap is direct is judged in the zone of the magnetic cell, which is twice as large as the crystal's primitive cell and folds its bands.", "That is with the moments along c, and is only an estimate, since a magnet's band edges may be other states in the two methods.", "The remaining notes are on the crystal's structure and ground state.", "r²SCAN can choose the wrong magnetic order, or give one to a crystal that really has none."], "structure": {"cell": {"a": 4.045, "c": 12.91}, "sites": [["La", "2a", 0, 0, 0], ["Gd", "2a", 0, 0, 0.3204], ["O", "4b", 0, 0.5, 0.4039], ["Te", "2a", 0, 0, 0.6625]], "relaxed_in": "r²SCAN", "starting_structure": "a calculated one from the Open Quantum Materials Database"}, "values": {"band_gap_eV": 2.38, "gap_type": "indirect", "least_direct_gap_eV": 2.59, "band_gap_with_spin_orbit_eV": 2.26}, "ground_state": {"method": "r²SCAN", "program": "dft", "energy_above_hull_meV_per_atom": 13, "band_gap_eV": 2.09, "band_gap_with_spin_orbit_eV": 1.97, "magnetic_order": "antiferromagnetic"}, "notes_on_the_results": {"notes": ["The gap with spin–orbit coupling is HSE06's, less the 0.12 eV that the coupling takes from the gap in r²SCAN on this structure."]}, "run_times": {"this_property": ["HSE06 single point with band energies (10 atoms, 36 k-points, bands at 4 k-points, spin-polarised): 35 s on 16 vCPUs (Intel Xeon).", "PBEsol+U single point (10 atoms, 3×3×3 k-mesh, spin-polarised): 8 s on 4 vCPUs (Intel Xeon).", "HSE06 single point (10 atoms, 36 k-points, spin-polarised): 24 s on 16 vCPUs (Intel Xeon).", "Together these used 16 vCPU-minutes."]}}